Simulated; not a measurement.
{"formula": "TiOs", "space_group": "Pm-3m", "property": "a structure, formation energy and energy above competing phases from up to four learned potentials", "method": {"name": "a look by learned potentials, starting from the crystal as relaxed in r²SCAN", "program": "UPET 0.3.1; MACE 0.3.16; ASE 3.30", "run_in": "the learned potential PET-MAD", "as_run": ["Learned potentials relaxed the crystal again, with its symmetry kept, so the structure and all values here come from their relaxations and not from DFT's. They give no moments and no gap. This is PET-MAD's structure."], "in_general": "Up to four learned potentials, and not DFT, relax the crystal, its elements and its likeliest competing phases: PET-MAD 1.6 and PET-OMATPES, which learned r²SCAN, and PET-OMat and MACE-MPA-0, which learned PBE. The first that suits it gives the values. None has dispersion or tells magnetic orders apart. For nine in ten dense, nonmagnetic crystals, volume was within 1% of r²SCAN's, and energy above competing phases within 25 meV per atom. ASE relaxes each structure, and our own scripts compare their energies. A gas is taken as a solid, with a fixed correction to r²SCAN's gas in the potentials that learned that functional."}, "notes": ["potential | learned from | space group | volume (Å³ per atom) | formation energy (eV per atom) | height above the lowest mixture (meV per atom)", "Fixed settings of the potentials' relaxations of a crystal and its competing phases, unless a run says otherwise: BFGS moves the atoms and the cell together, in steps of up to 0.15 Å, until the forces are under 0.003 eV/Å or ten energies in a row lie within 0.04 meV per atom. It stops after 300 steps, or fewer in a cell of over 20 atoms, and has then settled only if its energy moved by under 2 meV per atom in the last fifth of those steps."], "values": {"volume_in_a_learned_potential_at_its_own_relaxed_structure_in_Å³_per_atom": 14.74, "formation_energy_in_a_learned_potential_at_its_own_relaxed_structures_in_eV_per_atom": -0.828, "energy_above_competing_phases_in_a_learned_potential_at_its_own_relaxed_structures_in_meV_per_atom": -265}, "structure": {"cell": {"a": 3.081}, "sites": [["Ti", "1a", 0, 0, 0], ["Os", "1b", 0.5, 0.5, 0.5]], "relaxed_in": "r²SCAN", "starting_structure": "a measured one from the Crystallography Open Database"}, "notes_on_the_results": {"notes": ["Learned potentials relaxed the crystal again, with its symmetry kept, so the structure and all values here come from their relaxations and not from DFT's. They give no moments and no gap. This is PET-MAD's structure.", "Relaxed TiOs: space group Pm-3m, 2 atoms in the primitive cell, 14.74 Å³ per atom, 13.41 g/cm³", "{\"group\": \"Pm-3m\", \"cell\": {\"a\": 3.089}, \"sites\": [[\"Ti\", \"1a\", 0, 0, 0], [\"Os\", \"1b\", 0.5, 0.5, 0.5]]}", "Neighbours: Ti has 8 Os at 2.68 Å and 6 Ti at 3.09 Å. Os has 8 Ti at 2.68 Å and 6 Os at 3.09 Å.", "PET-MAD | r²SCAN | Pm-3m | 14.74 | −0.828 | −265", "PET-OMATPES | r²SCAN | Pm-3m | 14.68 | −0.841 | −279", "PET-OMat | PBE | Pm-3m | 14.83 | −0.723 | −238", "MACE-MPA-0 | PBE | Pm-3m | 14.76 | −0.714 | −234", "Each potential's energies are on its own scale. It relaxed the elements too, and the listed phase that was likeliest to compete: one compound of another formula. In PET-MAD the energy above these competing phases is −265 meV per atom, which is the height above the mixture.", "In each potential, the lowest mixture is 83% Ti₃Os₂ (from Alexandria, space group P4/mmm) and 17% elemental Os (space group P6_3/mmc), by atoms.", "Relaxing the crystal took 2 steps in PET-MAD, 2 steps in PET-OMATPES (from PET-MAD's result), 2 steps in PET-OMat and 2 steps in MACE-MPA-0."]}, "run_times": {"this_calculation": ["The learned potentials MACE-MPA-0, PET-MAD, PET-OMat and PET-OMATPES, relaxation in each, 6 runs: from 15 s to 41 s (both of those: 2 atoms) on 4 vCPUs, summing to 2.5 min."]}}